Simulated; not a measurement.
{"series": "Capture at the (0/-1) level of interstitials in 4H-SiC", "what_changes": "the atom that is put in", "about": "These values are gathered from the members' own records, and the series may have further members that aren't given here. A pair of members is compared in the methods that have both. The methods disagree on it if two put it in opposite orders, each by more than any stated margin, and it's otherwise too close to tell if one is within that margin. Signs are counted likewise. A percentage is null where the mean size is within the margin. Agreement between methods doesn't show that they're right.", "quantities": [{"quantity": "the level above the valence band, in eV", "methods_and_checks": ["DFT, in supercells of 120 to 224 sites, with the screened hybrid HSE06, r²SCAN with 1/ε∞ of exact exchange (DD-r²SCAN), the middle-range hybrid HISS and plain r²SCAN. Each has its own band edges and its own curves, along the line between the two charges' minima. A small v is a vacancy. HSE06's levels passed their lab check, missing 55 measured ones, mostly in Si, Ge and GaN, by 0.13 eV on average (10% of the gap), while HISS's and r²SCAN's failed it. HSE06's differences within a host missed by 0.14 eV, nearly their own mean size, its only three in oxides were about 0.4 eV too shallow, and no gate oxide or silicon nitride was checked."], "members": [{"member": "H_i", "note": "0 is never the stable charge. Its own record has further notes.", "HSE06": 1.24, "DD-r²SCAN": 1.36, "r²SCAN": 0.85}, {"member": "B_i", "note": "0 is never the stable charge.", "HSE06": 2.26, "DD-r²SCAN": 2.47, "HISS": 2.65, "r²SCAN": 1.91}, {"member": "Fe_i", "HSE06": 2.63, "DD-r²SCAN": 2.8, "HISS": 3.15, "r²SCAN": 2.01}, {"member": "Co_i", "note": "0 is never the stable charge.", "HSE06": 2.04, "DD-r²SCAN": 2.17, "HISS": 2.57, "r²SCAN": 1.38}, {"member": "Ru_i", "note": "0 is never the stable charge. Its own record has further notes.", "HSE06": 2.18, "DD-r²SCAN": 2.26, "HISS": 2.57, "r²SCAN": 1.72}, {"member": "Rh_i", "note": "Its own record has further notes.", "HSE06": 1.65, "DD-r²SCAN": 1.84, "HISS": 2.03, "r²SCAN": 1.34}, {"member": "Ta_i", "HSE06": 2.75, "DD-r²SCAN": 2.95, "HISS": 3.21, "r²SCAN": 2.34}, {"member": "Ir_i", "HSE06": 1.98, "DD-r²SCAN": 2.14, "HISS": 2.33, "r²SCAN": 1.61}, {"member": "Pt_i", "HSE06": 2.83, "DD-r²SCAN": 2.89, "HISS": 3.18, "r²SCAN": 2.33}, {"member": "Au_i", "note": "0 is never the stable charge. Its own record has further notes. In Au_i(-1) the added Au has taken a site of Si, and the atom between the sites is the Si that it ousted."}]}, {"quantity": "the mean of the two charges' relaxation energies, in eV", "methods_and_checks": ["DFT, in supercells of 120 to 224 sites, with the screened hybrid HSE06, r²SCAN with 1/ε∞ of exact exchange (DD-r²SCAN), the middle-range hybrid HISS and plain r²SCAN. Each has its own band edges and its own curves, along the line between the two charges' minima. A small v is a vacancy. These missed their lab check: 20 in HSE06, mostly in GaN, were too large by 0.17 eV on average (53% of their mean), as an offset and not a factor, though changes within a host were good to 28%."], "members": [{"member": "H_i", "note": "0 is never the stable charge. Its own record has further notes.", "HSE06": 0.68, "DD-r²SCAN": 0.69, "HISS": 0.8, "r²SCAN": 0.58}, {"member": "B_i", "note": "0 is never the stable charge.", "HSE06": 0.82, "DD-r²SCAN": 0.88, "HISS": 1.0, "r²SCAN": 0.75}, {"member": "Fe_i", "DD-r²SCAN": 0.43, "r²SCAN": 0.38}, {"member": "Co_i", "note": "0 is never the stable charge.", "DD-r²SCAN": 0.35, "HISS": 0.38}, {"member": "Ru_i", "note": "0 is never the stable charge. Its own record has further notes.", "HSE06": 0.67, "DD-r²SCAN": 0.67, "HISS": 0.75}, {"member": "Rh_i", "note": "Its own record has further notes.", "HSE06": 0.67, "DD-r²SCAN": 0.7, "HISS": 0.75, "r²SCAN": 0.62}, {"member": "Ta_i", "HSE06": 0.38, "DD-r²SCAN": 0.4, "r²SCAN": 0.35}, {"member": "Ir_i", "HSE06": 0.54, "DD-r²SCAN": 0.55, "HISS": 0.67, "r²SCAN": 0.47}, {"member": "Pt_i", "note": "HSE06's, DD-r²SCAN's, HISS's and r²SCAN's rest on an extended curve.", "HSE06": 0.7, "DD-r²SCAN": 0.76, "HISS": 0.83}, {"member": "Au_i", "note": "0 is never the stable charge. Its own record has further notes. In Au_i(-1) the added Au has taken a site of Si, and the atom between the sites is the Si that it ousted."}]}, {"quantity": "the classical barrier to capturing an electron, in eV, where the level is in the gap and the curves give one under 2.5", "methods_and_checks": ["DFT, in supercells of 120 to 224 sites, with the screened hybrid HSE06, r²SCAN with 1/ε∞ of exact exchange (DD-r²SCAN), the middle-range hybrid HISS and plain r²SCAN. Each has its own band edges and its own curves, along the line between the two charges' minima. A small v is a vacancy. These missed their lab check: half of 16 in HSE06 were 0.12 to 2.3 eV where the measured activation energy is under 0.09, so a high one doesn't show that the real capture is slow."], "members": [{"member": "H_i", "note": "0 is never the stable charge. Its own record has further notes."}, {"member": "B_i", "note": "0 is never the stable charge.", "HSE06": 0.0, "DD-r²SCAN": 0.0, "HISS": 0.0, "r²SCAN": 0.01}, {"member": "Fe_i", "note": "HSE06's, DD-r²SCAN's, HISS's and r²SCAN's rest on an extended curve.", "HSE06": 0.0, "DD-r²SCAN": 0.05, "HISS": 0.0, "r²SCAN": 0.03}, {"member": "Co_i", "note": "0 is never the stable charge."}, {"member": "Ru_i", "note": "0 is never the stable charge. Its own record has further notes. r²SCAN's rests on an extended curve.", "HSE06": 0.02, "HISS": 0.05, "r²SCAN": 0.01}, {"member": "Rh_i", "note": "Its own record has further notes. HSE06's is not found, as the level stops moving."}, {"member": "Ta_i", "HSE06": 0.0, "DD-r²SCAN": 0.02, "HISS": 0.0, "r²SCAN": 0.0}, {"member": "Ir_i"}, {"member": "Pt_i", "note": "DD-r²SCAN's and HISS's rest on an extended curve.", "HSE06": 0.06, "DD-r²SCAN": 0.01, "HISS": 0.04, "r²SCAN": 0.06}, {"member": "Au_i", "note": "0 is never the stable charge. Its own record has further notes. In Au_i(-1) the added Au has taken a site of Si, and the atom between the sites is the Si that it ousted."}]}, {"quantity": "the classical barrier to capturing a hole, in eV, where the level is in the gap and the curves give one under 2.5", "methods_and_checks": ["DFT, in supercells of 120 to 224 sites, with the screened hybrid HSE06, r²SCAN with 1/ε∞ of exact exchange (DD-r²SCAN), the middle-range hybrid HISS and plain r²SCAN. Each has its own band edges and its own curves, along the line between the two charges' minima. A small v is a vacancy. These missed their lab check: half of 16 in HSE06 were 0.12 to 2.3 eV where the measured activation energy is under 0.09, so a high one doesn't show that the real capture is slow."], "members": [{"member": "H_i", "note": "0 is never the stable charge. Its own record has further notes. DD-r²SCAN's, HISS's and r²SCAN's rest on an extended curve.", "r²SCAN": 0.05}, {"member": "B_i", "note": "0 is never the stable charge. HSE06's is not found, as too few points count."}, {"member": "Fe_i", "note": "HSE06's is over 2.5. r²SCAN's rests on an extended curve."}, {"member": "Co_i", "note": "0 is never the stable charge. HSE06's, DD-r²SCAN's and r²SCAN's rest on an extended curve."}, {"member": "Ru_i", "note": "0 is never the stable charge. Its own record has further notes. HSE06's is over 2.5."}, {"member": "Rh_i", "note": "Its own record has further notes. HSE06's, DD-r²SCAN's, HISS's and r²SCAN's rest on an extended curve."}, {"member": "Ta_i", "note": "HSE06's is over 2.5."}, {"member": "Ir_i", "note": "HSE06's, DD-r²SCAN's and r²SCAN's rest on an extended curve."}, {"member": "Pt_i", "note": "HSE06's is over 2.5."}, {"member": "Au_i", "note": "0 is never the stable charge. Its own record has further notes. In Au_i(-1) the added Au has taken a site of Si, and the atom between the sites is the Si that it ousted. HSE06's, DD-r²SCAN's and r²SCAN's rest on an extended curve."}]}]}